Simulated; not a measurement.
{"formula": "K4Pu3ZrS8", "space_group": "R-3m", "property": "orbital make-up of the electronic states", "method": {"name": "r²SCAN+rVV10, with Löwdin's projections of the states", "program": "our DFT code", "known_error": "In our tests on 61 crystals, our DFT code and VASP agreed within 0.05 eV on a centre and 1 point on a share nine times in ten, but another choice of orbitals often changes a share by 10 to 60% of itself, and typically moves a centre by 0.1 eV, or by 0.3 for an early metal's d and 0.7 for a metal's p."}, "notes": ["Our DFT code projects the states on free atoms' orbitals, made orthogonal by Löwdin's method, and our own script averages over energy, so counts and shares are approximate.", "A shell's centre is the mean energy of the middle 80% of its filled states, over all its element's atoms, and its marks are the means around their 10% and 90% points. Its count includes its share of the bonds, so a formally empty shell has one too.", "Energies are from the Fermi level, and states are counted down to −12 eV, or −17 for K 3p, Pu 6d, Zr 4d and S 3p. A shell may have gaps between its marks, so its centre is a mean and needn't be a level. Weight in a distant band can pull a mark far out, and the centre too.", "In reality the 5f states of Pu are much changed by spin–orbit coupling and by correlation, which are left out, so their figures are only a rough guide.", "Densities of states are of both spins, and are converged to about 5%, except beside narrow peaks and in dips. Those at the Fermi level are averaged over about 0.1 eV, so beside a steep edge they take in its tail.", "The empty d shell of K isn't projected on, though those of Ca, Sr and Ba are. So the other atoms' figures take in part of that weight, and can read up to about a fifth higher than they would beside one of those three.", "The rest of the states lies in shells that aren't named, such as most elements' outer s, or in no orbital, as between the atoms. Most metals' empty p shells aren't projected on, so their neighbours' counts and shares take in part of that weight.", "The d shell of Pu is wide enough to take in part of the neighbours' states, so its weight in the filled states and at the Fermi level can be too high.", "The remaining notes are on the crystal's structure and ground state.", "A partly filled 5f shell has several states in r²SCAN, and a calculation can end in one that is up to 0.1 eV per atom above the lowest, with another gap and another ranking of the magnetic orders. In our tests, r²SCAN's volumes for metals with moments on plutonium ran from 6% too small to 10% too large.", "The ground state's moments on plutonium are the spins alone, without the orbital moments that spin–orbit coupling brings. The real moments on plutonium, and their order, may be quite different, and in many such metals they vanish.", "DFT can miss strong correlation in the 5f bands of plutonium, so the real states at the Fermi level may be quite different.", "r²SCAN+rVV10 can give a metal moments that are too large, or that the real one lacks, and can choose the wrong order."], "caution": "The crystal's structure or ground state is in some doubt; see the notes after the results.", "values": {"filled_shells": {"K 3p": {"electrons_per_atom": 6.0, "centre_eV": -15.09, "lower_mark_eV": -15.7, "upper_mark_eV": -14.6}, "Pu 6d": {"electrons_per_atom": 2.0, "centre_eV": null, "lower_mark_eV": null, "upper_mark_eV": -3.0}, "Pu 5f": {"electrons_per_atom": 5.4, "centre_eV": -1.04, "lower_mark_eV": -2.4, "upper_mark_eV": -0.5}, "Zr 4d": {"electrons_per_atom": 2.6, "centre_eV": null, "lower_mark_eV": null, "upper_mark_eV": -1.5}, "S 3p": {"electrons_per_atom": 4.8, "centre_eV": -3.86, "lower_mark_eV": -5.0, "upper_mark_eV": -2.9}}, "states_at_the_fermi_level_per_eV_per_atom": 0.53, "mean_states_per_eV_per_atom_in_ranges_from_the_fermi_level": {"−1.5 to 0 eV": 0.6, "−0.3 to 0 eV": 0.19, "0 to 0.3 eV": 0.5, "0 to 1.5 eV": 0.51}, "shares_at_the_fermi_level_percent": {"Pu 5f": 69, "Zr 4d": 11, "Pu 6d": 11, "S 3p": 4, "the rest": 4}, "states_at_the_fermi_level_per_eV_per_atom_of_its_element": {"Pu 6d": 0.3, "Pu 5f": 1.94, "Zr 4d": 0.97, "S 3p": 0.046}}, "structure": {"cell": {"a": 8.105, "c": 21.713}, "sites": [["K", "3a", 0, 0, 0], ["K", "9e", 0.5, 0, 0], ["Pu", "9d", 0.5, 0, 0.5], ["Zr", "3b", 0, 0, 0.5], ["S", "6c", 0, 0, 0.2373], ["S", "18h", 0.1563, 0.8437, 0.5671]], "relaxed_in": "r²SCAN+rVV10", "starting_structure": "a calculated one from the Alexandria database"}, "ground_state": {"method": "r²SCAN+rVV10", "program": "our DFT code", "energy_above_hull_meV_per_atom": 11, "magnetic_order": "ferromagnetic", "kind_of_order_is_decided_in_this_method": false}, "notes_on_the_results": {"notes": ["Part of Pu 6d lies far down, among the s bands, which pull its lower mark down to −13.6 eV, and can pull its centre too, which comes out at −5.91 eV, so neither is given as a value.", "Part of Zr 4d lies far down, among the s bands, which pull its lower mark down to −10.0 eV, and can pull its centre too, which comes out at −4.51 eV, so neither is given as a value.", "Within 1.5 eV of the Fermi level the density of states, per eV and atom and averaged over about 0.1 eV, is highest (1.43) at −0.65 eV. It stays above half of that from −0.78 to −0.53 eV. Within 1.5 eV of the Fermi level it is lowest (0.010) at −0.30 eV.", "The remaining notes are on the crystal's structure and ground state.", "The magnetic order is undecided, since the lowest states are too close to rank with confidence.", "Spin–orbit coupling takes the ground state's density of states at the Fermi level from 0.53 to 0.76 per eV per atom. So large a change may come from a sharp peak, and is then unreliable."]}, "run_times": {"this_property": ["Our DFT code, r²SCAN+rVV10 single point with density of states (16 atoms, 6×6×6 k-mesh, 10×10×10 k-mesh for the density of states, spin-polarised): 4.5 min on 16 vCPUs (Intel Xeon)."]}}